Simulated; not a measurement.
{"formula": "AgGaSiS4", "space_group": "I-4", "property": "point defect", "of": {"defect": "Ga on Si's site"}, "method": {"name": "HSE06 supercell at one k-point, with the atoms held where r²SCAN left them after a search in PBEsol, and corrected for its size", "program": "VASP 6.6.1, with our DFT code for the band gap and the permittivities, and pydefect 0.10.1 for the correction", "known_error": "This sort of defect wasn't checked systematically, but donors' levels deeper than 0.1 eV were 0.3 eV from measured ones on average, and anion vacancies' 0.5 eV; it binds localised holes less deeply than our study in r²SCAN, by up to 2 eV in the widest gaps."}, "notes": ["Charges from +3 to −1 were calculated, in a supercell of 56 atoms whose images lie 11.5 Å apart. There, at one mean-value k-point, away from Γ, VASP relaxed 18 defect structures with PBEsol, and then, with r²SCAN, the best at each charge that the defect held. A relaxation stops, often at its first step in the second functional, once it is predicted to gain under 4 meV more in the first or 8 meV in the second, and that gain is counted. One that runs out of steps may have up to 50 meV left. The size correction (after Kumagai and Oba) uses a static permittivity of 8.1 to 8.2 by axis.", "This Ga has no valence electron left to give once the defect's charge is −1, so at +1 the further holes are on the host's atoms. Only the nearest neighbours are listed, so longer bonds may be left out.", "The remaining notes are on the crystal's structure and ground state.", "r²SCAN puts Cu's and Ag's filled d levels too high, so such a compound's gap is typically 0.6 to 1.1 eV too narrow, and can close."], "caution": "Some of these results are doubtful; see the notes after them.", "structure": {"cell": {"a": 5.735, "c": 9.425}, "sites": [["Ag", "2a", 0, 0, 0], ["Ga", "2b", 0, 0, 0.5], ["Si", "2c", 0, 0.5, 0.25], ["S", "8g", 0.2093, 0.253, 0.3617]], "relaxed_in": "r²SCAN", "starting_structure": "a calculated one from the Alexandria database"}, "values": {"host_band_gap_eV": 3.56, "stable_charges": [1, 0, -1], "further_charges_may_be_stable": true, "transition_levels": [{"charges": "+1/0", "above_valence_band_eV": 0.08, "below_conduction_band_eV": 3.48}, {"charges": "0/-1", "above_valence_band_eV": 0.46, "below_conduction_band_eV": 3.1}]}, "ground_state": {"method": "r²SCAN", "program": "our DFT code", "energy_above_hull_meV_per_atom": 0, "magnetic_order": "none"}, "notes_on_the_results": {"notes": ["VASP then ran HSE06 on four of the defect's structures and on the perfect cell, with the atoms held. Those are the states that were stable in r²SCAN or might become so, and the hybrid hasn't tested any other charge. The valence-band top is the perfect cell's highest level, moved by r²SCAN's step from its k-point to the true top, and the gap of 3.6 eV is HSE06's by our DFT code.", "As the Fermi level rises through the gap, the defect's charge goes from +1 to 0, then −1. (+1/0) lies 0.08 eV above the valence-band top and 3.48 eV below the conduction-band bottom. (0/−1) lies 0.46 eV above the valence-band top and 3.10 eV below the conduction-band bottom.", "Counting from the valence-band top, the study from r²SCAN's energies, in the same gap, has (0/−1) at 0.70 eV. That study's energy at a charge of 0 isn't plain r²SCAN's, whose self-interaction tends to spread a carrier. The trapped hole's energy is taken from its orbital, as calculated in the same structure without that carrier.", "At a charge of −1, it has 4 S at 2.28 Å, where Si had 4 S at 2.13 Å. At a charge of 0, with one unpaired electron and 64% of the atoms' spin on two S and one Ag, it has 4 S at 2.25 to 2.32 Å, where Si had 4 S at 2.13 Å. At a charge of +1, it has 3 S at 2.16 to 2.23 Å, where Si had 4 S at 2.13 Å (of which 1 S is now 2.86 Å away), and lies 0.6 Å off the site, and one S atom has moved 1.3 Å off its site, and two S have formed a bond of 2.12 Å.", "With self-interaction taken out, the study in r²SCAN traps a hole 0.70 eV from the valence-band top, at a charge of 0. Methods can differ by half an eV or more on such a carrier, even on one structure.", "No starting structure put a second hole into the first one's distortion, so a state with two may lie lower than any here, which would deepen its level or add one.", "The level (+1/0) lies so near the valence-band top that the charge +1 may not be stable. HSE06 often makes so wide a gap too narrow, by a few tenths of an eV or, in the widest, by over 2 eV, so levels may lie further from one edge or both than is given, and one just inside the true gap may be missed."]}, "run_times": {"this_property": ["Our DFT code, r²SCAN single point (7 atoms, 4×4×4 k-mesh): 6 s on 4 vCPUs (AMD EPYC).", "Our DFT code, HSE06 single point with band energies (7 atoms, 4×4×4 k-mesh, bands at 3 k-points): 27 s on 16 vCPUs (AMD EPYC).", "Our DFT code, r²SCAN single point with band energies (7 atoms, 5×5×5 k-mesh, bands at 4 k-points): 7 s on 4 vCPUs (AMD EPYC).", "Our DFT code, r²SCAN DFPT Γ-point phonons, permittivity and Born charges with their ground state (7 atoms, 4×4×4 k-mesh, further k-points of its own for the field's response): 15 s on 16 vCPUs (AMD EPYC).", "pydefect, finite-size charge corrections, 26 runs: 2 to 3 s each on 4 vCPUs (Intel Xeon), summing to 55 s.", "Its runs, timed or not, include those on the perfect crystal, and the semilocal search for the defect's structures."]}}